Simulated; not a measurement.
{"step": "CCF* → CF* + C*", "face": "Ir(111)", "about": "Part of a network of reactions for the thermal atomic layer deposition of Ir on itself. The slab was cut from the crystal at rev-vdW-DF2's lattice (a = 3.859 Å), and is 11.1 Å thick, with its lowest 67% of atoms held. In rev-vdW-DF2's tests of this slab with Cl, CO and an adatom, a finer k-mesh than the energies' moved an energy of adsorption by up to 0.02 eV (1.0%), a wider cell (where the site was the same) by 0.05 eV (2.3%), and more held layers by 0.06 eV (2.9%), where the percentages are of those energies' mean size.", "method": "Plane-wave PAW DFT in our DFT code. rev-vdW-DF2 made the structures and vibrations, from starts that learned potentials proposed, and r²SCAN+rVV10, optB88-vdW and RPBE are single points on those structures. optB88-vdW is close kin to rev-vdW-DF2, so their agreement shows little, and RPBE has no dispersion, so it binds large fragments too weakly. A star marks what is adsorbed. Each fragment is alone in its cell on a clean face, where a film that grows is crowded and rough. Energies are electronic, with no zero-point energy unless they say so. The slab is Ir96, with its lowest 64 atoms held, in a cell of 1.03 nm² by 27.5 Å, with a dipole correction. Its k-mesh is 2×2 shifted for structures and 3×3 shifted for energies, which are extrapolated from a Gaussian smearing of 0.2 eV. Each energy had a search for lower electronic states. rev-vdW-DF2's also tested for a magnet, and the other methods have spin only where it found one. Wavenumbers are with the slab held still, so by the reduced mass the stretch of a bond to one of its atoms is too low, by up to about half where that atom is much the lighter. Reactants and products are each at their lowest found, and apart, from runs that aren't among those timed here. Atoms count as bonded within 1.22 times the sum of their covalent radii plus 0.1 Å, and hollows of different stacking aren't told apart.", "search": "The learned potential PET-MAD began 18 scans and 40 guesses with the bonds half made, and refined the lowest, which it also tried at 24 other places. Another learned potential climbed from 32 copies of the lowest tops. DFT tried 3 of the lowest paths, and a lower one may exist. Moves between sites and conformers are taken to be faster than the step. One calculator jumped between all these structures, which is the likely cause of any warning on its trajectory's energy.", "known_errors": ["Against 15 barriers of small molecules on Ru, Rh, Ir and NiAl, derived from measurements (three are those of functionals that match molecular beams, one of them RPBE), the mean absolute error was 0.41 eV (46% of the mean size) in rev-vdW-DF2, 0.50 (55%) in r²SCAN+rVV10, 0.35 (39%) in optB88-vdW and 0.16 (18%) in RPBE. On average rev-vdW-DF2 put the 7 from the gas 0.56 eV (77%) too low, the 5 splittings on the surface 0.29 eV (31%) too low and the 3 recombinations 0.28 eV (22%) too high. In rev-vdW-DF2, 29 differences between them of over 0.2 eV (0.87 on average) were 58% off, and 86% had the right sign. So rev-vdW-DF2 missed our pass mark (0.2 eV and 25%, with differences under 50% off and 85% right in sign). RPBE met it. Trends between faces are barely tested. No measured case had a halogen, a precursor or a large ligand, or was on Mo or a silicide.", "A random 162 steps were searched again on PET-MAD alone, about three times as hard and from another seed. In rev-vdW-DF2 its top was over 0.1 eV lower (about 14% of a typical barrier) in 24, and that much higher in 11. Only 10 of the lower ones were converged saddles that lead to the products, and those were at most 0.5 eV lower.", "As a test of the program alone, VASP made r²SCAN+rVV10 single points on the same structures for 1099 steps of smaller fragments without spin. Its barriers differed from our DFT code's by a mean 0.004 eV (0.6% of their mean size), and by at most 0.03."], "outcome": "The top is a saddle that was converged on DFT's forces, with a negative curvature along its mode. DFT relaxations from its two sides gave the structures before and after it. Those could stop at 0.05 eV/Å, so either may be a shelf and no true minimum. It's the highest point of a path of several stages, not all of which DFT followed. This stage only stretches the bond past its limit, and the step then ends over a later saddle, 0.08 eV lower in rev-vdW-DF2.", "top_above_the_reactants_eV": {"rev-vdW-DF2": 0.51, "r²SCAN+rVV10": 0.48, "optB88-vdW": 0.59, "RPBE": 0.6, "range": "0.12 eV, 22% of their mean size (0.11 eV without RPBE)"}, "reaction_energy_eV": {"rev-vdW-DF2": -1.06, "r²SCAN+rVV10": -1.18, "optB88-vdW": -1.0, "RPBE": -0.94, "range": "0.24 eV, 23% of their mean size (0.18 eV without RPBE)", "signs": "agree"}, "rates": {"about": "By transition-state theory, at kT/h over the highest in free energy of the top and the two sides, with no tunnelling, diffusion or count of equivalent paths. Where two fragments meet, a constant is per site, and is to be multiplied by both coverages. The adsorbate's atoms vibrate harmonically on a rigid slab, with imaginary modes and those under 50 cm⁻¹ raised to that, which understates the entropy of what is loosely bound.", "°C": [200, 300, 400], "forward": {"rev-vdW-DF2_zero_point_change_to_the_top_eV": -0.07, "rev-vdW-DF2_prefactor_over_the_top_at_300_°C_per_s": "2.9e+12", "log10_rate_constant_per_s": {"rev-vdW-DF2": [7.7, 8.6, 9.2], "r²SCAN+rVV10": [8.1, 8.9, 9.5], "optB88-vdW": [6.9, 7.9, 8.6], "RPBE": [6.8, 7.8, 8.6], "range": [1.3, 1.1, 0.9], "range_without_RPBE": [1.2, 1.0, 0.9]}}, "backward": {"rev-vdW-DF2_zero_point_change_to_the_top_eV": -0.04, "rev-vdW-DF2_prefactor_over_the_top_at_300_°C_per_s": "1.1e+13", "log10_rate_constant_per_s": {"rev-vdW-DF2": [-3.3, -0.4, 1.6], "r²SCAN+rVV10": [-4.2, -1.2, 1.0], "optB88-vdW": [-3.5, -0.5, 1.5], "RPBE": [-2.9, -0.1, 1.9], "range": [1.3, 1.1, 0.9], "range_without_RPBE": [0.9, 0.8, 0.6]}}}, "in_rev-vdW-DF2": {"apart": {"CCF*": "C to 3 Ir; C to 1 Ir", "C*": "C to 3 Ir", "CF*": "C to 3 Ir"}, "along_the_path": {"before": {"eV_against_the_top_on_the_structures_mesh": -0.37, "parting_C1–C2_Å": 1.45, "bonded": "C to 3 Ir (×2)"}, "top": {"eV_against_the_top_on_the_structures_mesh": 0.0, "parting_C1–C2_Å": 1.88, "bonded": "C to 3 Ir (×2)"}, "after": {"eV_against_the_top_on_the_structures_mesh": -0.1, "parting_C1–C2_Å": 2.22, "bonded": "C to 3 Ir (×2)"}}, "at_the_top": {"bonds_to_the_slab_Å": {"C1–Ir(s)": [1.91, 1.99, 1.99], "C2–Ir(s)": [1.98, 2.15, 2.15]}, "own_bonds_Å": {"C1–C2": 1.88, "C2–F3": 1.33}, "bader_charge_e": -0.66, "bader_charges_e": {"C1": -0.42, "C2": 0.37, "F3": -0.61}, "work_function_eV": {"clean": 5.75, "with_it": 5.76}, "d_band_centre_of_the_bonded_atoms_when_clean_eV": -2.13, "largest_move_of_a_slab_atom_Å": 0.19, "wavenumbers_cm-1": "116 153 211 335 359 485 497 617 1127", "structure_Å": "C1 0.00 0.00 1.16; C2 -1.61 0.93 1.42; F3 -1.74 1.01 2.74; Ir(s) -1.52 -0.80 0.16; Ir(s) 1.36 -0.79 0.07; Ir(s) -0.06 1.72 0.16; Ir(s) -2.88 1.66 0.09"}}, "doubts": ["Some of these results are doubtful; see the notes after them."], "notes_on_the_results": {"doubts": ["On a rigid slab the saddle has no imaginary mode, so its lowest one is left out of the rates."]}, "run_times": ["a search for a fragment's poses with the learned potential PET-MAD (99 atoms): 650 s on 16 vCPUs (Intel Xeon).", "a search for a step's saddles with the learned potential PET-MAD (99 atoms): 2,110 s on 16 vCPUs (Intel Xeon).", "rev-vdW-DF2 search for a saddle and its ends in our DFT code, with the learned potential PET-MAD choosing the steps, 4 runs (99 atoms): 581 to 2,820 s each on 16 vCPUs (AMD EPYC, Intel Xeon).", "rev-vdW-DF2 relaxation of a slab in our DFT code (96 atoms): 58 s on 16 vCPUs (AMD EPYC).", "rev-vdW-DF2 single point on a slab in our DFT code, with a search for lower electronic states, 3 runs (96 to 99 atoms): 30 to 1,566 s each on 16 vCPUs (AMD EPYC, Intel Xeon).", "r²SCAN+rVV10 single point on a slab in our DFT code, with a search for lower electronic states, 2 runs (96 to 99 atoms): 206 to 635 s each on 16 vCPUs (AMD EPYC, Intel Xeon).", "optB88-vdW single point on a slab in our DFT code, with a search for lower electronic states, 2 runs (96 to 99 atoms): 52 to 79 s each on 16 vCPUs (AMD EPYC).", "RPBE single point on a slab in our DFT code, with a search for lower electronic states, 2 runs (96 to 99 atoms): 39 to 68 s each on 16 vCPUs (AMD EPYC).", "searches for saddles and their ends with a learned potential, and not DFT (99 atoms): 16 s on one shared H100.", "rev-vdW-DF2 force constants of an adsorbate by finite differences in our DFT code (99 atoms): 568 s on 16 vCPUs (AMD EPYC)."]}